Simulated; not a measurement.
{"reaction": "Hf(nBu)(NMe2)3 → Hf(NMe2)3 + nBu", "what": "Loss of nBu from butyltris(dimethylamido)hafnium as a radical, in the gas", "ligands": {"nBu": "butyl", "NMe2": "dimethylamido"}, "about": "Each species is calculated as one uncharged molecule in vacuum, in its lowest form found, whatever its form in a real solid, liquid or vapour. Molecules are chosen to fill series, and some have never been made.", "series": ["Loss of nBu from M(nBu)(NMe2)3 as a radical, in the gas", "Loss of X from Hf(NMe2)3X as a radical, in the gas"], "method": {"program": "The DFT code, in Gaussian basis sets, with all electrons and scalar relativity (X2C).", "structures": "Shapes, conformers and spins were searched with the learned potential OrbMol-v2. The lowest few of each spin were then relaxed in PBE0-D3(BJ), which also gave the harmonic vibrations. That used x2c-TZVPPall on C and H, and the energies' basis on other atoms.", "energies": "Single points on those structures, each with a search for lower electronic states, in x2c-TZVPPall (quadruple zeta from K on) with added diffuse functions, and with no counterpoise correction. Open shells are unrestricted, and so is a singlet where that lowers it. Each species has the spin that is lowest in ωB97M-V, which is the main method. ωB97M(2) is a double hybrid. Its second-order term can fail badly for a partly filled d shell, above all in the first row.", "CCSD(T)": "On restricted Hartree–Fock orbitals, in x2c-TZVPPall, plus MP2's change on going to x2c-QZVPPall with added diffuse functions. Hf to Hg instead have cc-pwCVTZ-PP and cc-pwCVQZ-PP, with core potentials. The valence is correlated, with any shells just under it, and the rest is frozen. It isn't extrapolated to a complete basis.", "thermal_terms": "An ideal gas at 1 bar, of rigid rotors with PBE0-D3(BJ)'s unscaled harmonic vibrations. The entropy of modes under about 100 cm⁻¹ is damped by Grimme's formula. Only one conformer counts, so entropies and free energies of floppy molecules are rough. All the methods share these terms, and the spin–orbit shift.", "charges_and_bond_orders": "Intrinsic charges and spin populations come from the DFT code's own form of intrinsic atomic orbitals, and bond orders are Wiberg–Mayer indices in similar orbitals.", "spin_orbit_coupling": "Its shift is that of self-consistent two-component PBE0, in a triple-zeta basis with spin–orbit core potentials on heavy atoms. A light degenerate radical has its first-order lowering instead, and a free F, Cl or Br atom has its hydride's shift plus that lowering (an atom's from the DFT code's built-in PBE atom)."}, "check_against_measurements": "This reaction counts as unchecked, as the check had too few cases like it. On 30 measured transition metals' bond enthalpies (nearly all to F, Cl or methyl, and none of them to Zr or Hf), ωB97M-V is off by a mean of 18 kJ/mol (4.8%), and passes the marks that were set beforehand.", "check_of_the_search": "Of 139 random reactions that were searched again, with 2.5 times the effort and other random starts, 0 of 263 species and 2 of 32 saddles came out over 4 kJ/mol lower. The largest fall in a barrier was 41 kJ/mol (13%). The reaction enthalpies moved by a mean of 0.1 kJ/mol (0.04%). That leaves out 1 whose repeat hadn't ended.", "products_less_reactants": {"enthalpy_at_298_K_kJ_per_mol": {"ωB97M-V": 323.4, "PBE0-D3(BJ)": 302.9, "r²SCAN-D4": 287.5, "ωB97M(2)": 322.6, "CCSD(T)": 316.5}, "agreement": "The 5 values agree on its sign. They span 36 kJ/mol, or 11% of ωB97M-V's.", "its_parts_kJ_per_mol": {"ωB97M-V electronic energy": 331.6, "spin–orbit shift": 0.4, "PBE0-D3(BJ) zero-point energy": -10.4, "heating to 298 K": 1.9}, "PBE0-D3(BJ)_entropy_at_298_K_J_per_mol_K": 199, "ωB97M-V_Gibbs_energy_at_1_bar_kJ_per_mol": {"298 K": 264, "500 K": 222, "700 K": 180}, "D3(BJ)_dispersion's_part_of_PBE0's_value_kJ_per_mol": 24.7}, "the_broken_bond_in_PBE0-D3(BJ)": {"ligand": "nBu", "distances_Å": {"Hf–C": 2.247}, "bond_order": 0.77, "relaxed_force_constant_N_per_m": 171, "ligand's_intrinsic_charge_e": -0.44, "ligand's_Bader_charge_e": -0.6, "electronic_energy_to_part_the_unrelaxed_fragments_kJ_per_mol": 360, "their_relaxation_afterwards_kJ_per_mol": {"the rest": -6, "the ligand": -42}}, "ceilings_on_the_rate": {"method": "A rough ceiling, as no path was searched: the equilibrium constant, times the rate at which the two products would rejoin if every collision of hard spheres 5 Å across did so, and at most kT/h. A barrier to rejoining, a change of spin or the need to line up makes the real rate lower, perhaps by powers of ten. It's the forward rate alone, in the high-pressure limit, so a small molecule at a reactor's pressure can be far slower, and a surface far faster. The rates aren't checked against measurements, and an error of 10 kJ/mol changes one 8-fold at 300 °C. The methods share their entropies, whose error can be tenfold too, and isn't in the spread.", "200 °C": {"log10_of_the_rate_per_s": {"ωB97M-V": -15.4, "PBE0-D3(BJ)": -13.1, "r²SCAN-D4": -11.4, "ωB97M(2)": -15.3, "CCSD(T)": -14.6}, "spread_across_methods_in_powers_of_ten": 4.0, "in_ωB97M-V": {"set_by": "the products' parting", "ΔH_kJ_per_mol": 322, "log10_of_the_prefactor_of_exp(−ΔH/RT)_per_s": 20.2}}, "300 °C": {"log10_of_the_rate_per_s": {"ωB97M-V": -9.1, "PBE0-D3(BJ)": -7.2, "r²SCAN-D4": -5.8, "ωB97M(2)": -9.0, "CCSD(T)": -8.5}, "spread_across_methods_in_powers_of_ten": 3.3, "in_ωB97M-V": {"set_by": "the products' parting", "ΔH_kJ_per_mol": 321, "log10_of_the_prefactor_of_exp(−ΔH/RT)_per_s": 20.2}}, "400 °C": {"log10_of_the_rate_per_s": {"ωB97M-V": -4.7, "PBE0-D3(BJ)": -3.1, "r²SCAN-D4": -1.9, "ωB97M(2)": -4.7, "CCSD(T)": -4.2}, "spread_across_methods_in_powers_of_ten": 2.8, "in_ωB97M-V": {"set_by": "the products' parting", "ΔH_kJ_per_mol": 320, "log10_of_the_prefactor_of_exp(−ΔH/RT)_per_s": 20.1}}}, "species": [{"species": "Hf(nBu)(NMe2)3", "name": "butyltris(dimethylamido)hafnium", "formula": "C10H27HfN3", "spin": "singlet", "starts_relaxed": {"by the learned potential": 48, "by DFT, until clearly higher": 2}, "in_PBE0-D3(BJ)": {"bonds_to_the_centre": [{"ligand": "nBu", "count": 1, "distances_Å": {"Hf–C": 2.247}, "bond_order": 0.77, "relaxed_force_constant_N_per_m": 171, "ligand's_intrinsic_charge_e": -0.44}, {"ligand": "NMe2", "count": 3, "distances_Å": {"Hf–N": 2.024}, "bond_order": 1.0, "relaxed_force_constant_N_per_m": 309, "ligand's_intrinsic_charge_e": -0.31}], "angles_degrees": {"C–Hf–N": [105, 107, 108], "N–Hf–N": [112]}, "centre's_charge_e": {"intrinsic": 1.35, "Bader": 2.38}, "dipole_moment_D": 1.32, "highest_filled_level_eV": -6.0, "orbital_gap_eV": 5.71, "zero_point_energy_kJ_per_mol": 956.5, "entropy_at_298_K_J_per_mol_K": 653, "strongest_harmonic_infrared_bands_[cm⁻¹,km/mol]": [[984, 333], [1295, 163], [2968, 576], [3006, 263], [3052, 173]], "atoms_Å": "Hf 0.000 0.000 0.000; C -4.035 -2.313 -2.026; C -3.149 -1.731 -0.940; C -1.906 -2.565 -0.669; C -0.998 -1.972 0.407; H -3.496 -2.386 -2.974; H -4.369 -3.321 -1.763; H -4.925 -1.703 -2.196; H -3.719 -1.633 -0.009; H -2.856 -0.709 -1.209; H -1.351 -2.682 -1.608; H -2.232 -3.579 -0.399; H -0.190 -2.683 0.636; H -1.564 -1.881 1.347; C 2.347 -0.165 -2.121; N 0.950 -0.171 -1.779; C 0.100 -0.370 -2.929; H 2.659 -1.113 -2.584; H 2.962 -0.009 -1.232; H 2.588 0.637 -2.834; H -0.958 -0.376 -2.641; H 0.300 -1.329 -3.428; H 0.227 0.426 -3.676; C 2.317 -0.736 1.667; N 1.286 0.265 1.539; C 1.341 1.253 2.582; H 2.244 -1.482 0.864; H 2.245 -1.284 2.617; H 3.324 -0.300 1.610; H 1.230 0.802 3.579; H 0.545 1.990 2.457; H 2.298 1.796 2.578; C -1.909 2.285 -1.085; N -1.442 1.418 -0.037; C -2.238 1.518 1.162; H -1.284 2.187 -1.974; H -1.886 3.341 -0.779; H -2.946 2.055 -1.373; H -3.291 1.260 0.980; H -1.872 0.831 1.936; H -2.212 2.530 1.591"}}, {"species": "Hf(NMe2)3", "name": "tris(dimethylamido)hafnium", "formula": "C6H18HfN3", "spin": "doublet", "⟨S²⟩_in_ωB97M-V": 0.752, "starts_relaxed": {"by the learned potential": 32, "by DFT, until clearly higher": 1}, "in_PBE0-D3(BJ)": {"bonds_to_the_centre": [{"ligand": "NMe2", "count": 3, "distances_Å": {"Hf–N": 2.024}, "bond_order": 1.01, "relaxed_force_constant_N_per_m": 302, "ligand's_intrinsic_charge_e": -0.33}], "angles_degrees": {"N–Hf–N": [120]}, "centre's_charge_e": {"intrinsic": 0.98, "Bader": 1.86}, "centre's_intrinsic_spin_population": 1.04, "dipole_moment_D": 0.32, "highest_filled_level_eV": -4.0, "orbital_gap_eV": 3.04, "zero_point_energy_kJ_per_mol": 639.5, "entropy_at_298_K_J_per_mol_K": 534, "strongest_harmonic_infrared_bands_[cm⁻¹,km/mol]": [[984, 354], [1293, 151], [2971, 678], [3010, 225], [3069, 131]], "atoms_Å": "Hf 0.000 0.000 0.000; C 2.575 1.302 -0.858; N 1.780 0.101 -0.957; C 2.414 -0.897 -1.779; H 2.723 1.781 -1.837; H 3.569 1.097 -0.437; H 2.100 2.036 -0.198; H 3.382 -1.215 -1.366; H 2.600 -0.523 -2.796; H 1.783 -1.784 -1.875; C -2.120 1.656 1.350; N -0.992 1.705 0.450; C -0.739 3.041 -0.024; H -1.969 2.306 2.224; H -3.052 1.972 0.860; H -2.275 0.643 1.735; H 0.094 3.054 -0.732; H -1.612 3.456 -0.546; H -0.493 3.728 0.798; C -0.179 -3.003 0.102; N -0.945 -1.782 0.170; C -2.350 -2.036 0.350; H 0.892 -2.793 0.006; H -0.301 -3.609 1.011; H -0.474 -3.627 -0.754; H -2.553 -2.567 1.292; H -2.920 -1.104 0.363; H -2.756 -2.652 -0.465"}}, {"species": "nBu", "name": "butyl radical", "formula": "C4H9", "smiles": "[CH2]CCC", "spin": "doublet", "⟨S²⟩_in_ωB97M-V": 0.753}], "run_times": ["search over shapes, conformers and spins, with the learned potential OrbMol-v2, 3 runs (13 to 41 atoms): 29 to 665 s each on 4 vCPUs (AMD EPYC).", "PBE0-D3(BJ) relaxations and vibrations, in the DFT code, 2 runs (28 to 41 atoms): 367 to 637 s each on 16 vCPUs (AMD EPYC).", "single points in four functionals, with PBE0's charges and bond orders, in the DFT code, 2 runs (28 to 41 atoms): 217 to 234 s each on 16 vCPUs (AMD EPYC).", "PBE0-D3(BJ) relaxations and vibrations, in the DFT code (13 atoms): 25 s on 4 vCPUs (AMD EPYC).", "single points in four functionals, with PBE0's charges and bond orders, in the DFT code (13 atoms): 35 s on 4 vCPUs (AMD EPYC).", "PBE0 single points without and with spin–orbit coupling, in the DFT code (41 atoms): 17 s on 16 vCPUs (AMD EPYC).", "CCSD(T) in a triple-zeta basis, and MP2 in a quadruple-zeta one, in the DFT code (41 atoms): 133 s on one H200.", "PBE0 single points without and with spin–orbit coupling, in the DFT code (28 atoms): 122 s on 8 vCPUs (AMD EPYC).", "CCSD(T) in a triple-zeta basis, and MP2 in a quadruple-zeta one, in the DFT code (28 atoms): 174 s on one H100.", "PBE0 single points without and with spin–orbit coupling, in the DFT code (13 atoms): 21 s on 4 vCPUs (AMD EPYC).", "CCSD(T) in a triple-zeta basis, and MP2 in a quadruple-zeta one, in the DFT code (13 atoms): 103 s on 8 vCPUs (AMD EPYC).", "PBE0-D3(BJ) single points of the two unrelaxed fragments, in the DFT code (28 atoms): 12 s on 16 vCPUs (AMD EPYC)."]}